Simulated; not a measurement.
{"material": "amorphous La₂O₃", "defect": "Cd in place of La", "method": "These results are calculated by density functional theory, in the hybrid HSE06 unless a key names another functional. The film is modelled by 6 periodic cells, with no surface, which were chosen from 9 for a low energy and a wide gap. First the learned potential PET-MAD-S 1.6 quenched them from the melt at about 400 K/ps, with springs to keep hot anions from pairing. r²SCAN then aged each by keeping whichever of over 100 local disturbances lowered it, and r²SCAN+rVV10 relaxed it to zero stress. Plain r²SCAN then relaxed its atoms once more. Each site is a random La atom of a cell. The film only relaxes about the defect, and isn't melted or annealed with it, so an impurity that was there during growth may be bonded otherwise. Our plane-wave PAW DFT code relaxed each charge at fixed volume and spin, first in r²SCAN (500 eV) from distorted starts and from the neighbouring charges' structures, and then in HSE06 (450 eV) from the best of those, at Γ. Spin–orbit coupling and zero-point motion are left out. Charged cells have Kumagai and Oba's correction, and vertical levels that of Gake et al., both in our own code, with the film's dielectric constants from perturbation theory in r²SCAN, at Γ in one to three of its cells.", "known_error": "In our tests, mostly on vacancies, H and main-group guests in oxides and nitrides, a site's thermodynamic level in HSE06 moved by 0.05 eV in VASP at the same structures (root mean square), by 0.2 in a cell four times as large, and by 0.2 with 60% more starts, which moved a mean of six sites by 0.1. Most hardly moved, and a few by 1 eV or more. Those starts moved HSE06's vertical levels by 0.4 eV, and formation energies in both HSE06 and r²SCAN by 0.2, apart from two sites in Si₃N₄. Where we compared them, HSE06's gaps of such cells lay from about 1.5 eV under measured ones (SiO₂ and AlN) to about 1 over (Nb₂O₅), so whether a level near an edge is in a real film's gap isn't settled.", "check_against_measurements": "In HSE06, eleven vertical levels in amorphous oxides were 0.9 eV from measured absorption, photoemission and detrapping energies (root mean square), which misses our bar of 0.6, though an absorption also has the attraction that these leave out. The error in a change was 1.2 eV, against 2.1 for predicting none. HSE06's thermodynamic levels in two silicate glasses failed against redox potentials in melts: under 80% of pairs were in order, and changes were worse than predicting none. A melt compensates each charge and these cells don't, and the errors follow the defect's charge, by about 1 eV for each unit.", "definitions": "A level is the Fermi level at which two relaxed charges are equal in energy, whatever barrier lies between them. A vertical level keeps the atoms of its first charge, and has no attraction between electron and hole. Each method's edges are its own highest filled and lowest empty levels of the same cell with nothing added. They can be tail states, and they and the film's own traps can lie on the miscoordinated atoms that a fast quench leaves. U is the level at which a charge gains an electron less that at which it loses one. It is given only at sites where every carrier is on or beside the defect, and the spin on the Cd changes in both steps with no bond between anions made or broken, so its mean needn't be the difference of the mean levels. A carrier counts as spread if under about half of it lies in a sphere of 15 atoms' volume. So small a cell can't hold a shallow, hydrogen-like state. A state with no unpaired electron is spin-restricted. Each method has its own state of each charge, which is the lowest that it found, except that one with a spread carrier has to be 0.7 eV lower to count, and one with a carrier trapped elsewhere 0.5 eV. Charges that weren't tried can be lower, as the film itself can trap further carriers. A bond is any contact within 0.45 Å of the covalent radii's sum that no third atom bridges at over 80°. Formation energies have the Fermi level at the method's own valence edge, and exchange atoms with hcp Cd and double hcp La. They leave out what the glass itself gained, where undoing the defect shows a gain. If the Cd held all the change, its formal valence would be the charge plus 3. An atom's spin or share is that in its Voronoi cell.", "charges_tried": ["0", "−1"], "site": "3 of 6", "place_angstrom": [1.84, 11.6, 1.88], "bonds_of_the_La_that_was_there_in_r2scan": "O at 2.39, O at 2.41, O at 2.43, O at 2.46, O at 2.50, O at 2.53 Å", "the_host_cells_atoms_by_number_of_bonds_in_r2scan": {"La": {"5": 4, "6": 26, "7": 11, "8": 1}, "O": {"3": 3, "4": 49, "5": 10, "6": 1}}, "structure_before_relaxing_made_from_the_r2scan_host": {"lattice_angstrom": [[12.016, 0.162, -0.108], [0.164, 12.496, -0.089], [-0.107, -0.09, 12.37]], "positions_angstrom": {"La1": [8.09, 1.04, 2.44], "La2": [10.42, 8.41, 5.29], "La3": [-0.1, 2.39, 2.33], "La4": [3.98, 11.62, 10.92], "La5": [6.99, 3.82, 8.95], "La6": [6.84, 1.63, 11.67], "La7": [10.46, 0.33, 5.22], "La8": [6.87, 6.96, 11.58], "La9": [8.24, 8.17, 2.29], "La10": [6.95, 2.65, 5.37], "La11": [9.88, 7.03, 9.17], "La12": [1.73, 8.96, 7.64], "La13": [0.61, 5.46, 6.5], "La14": [4.09, 5.59, 7.23], "La15": [5.44, 10.59, 2.0], "La16": [4.31, 4.54, 11.42], "La17": [10.5, 10.83, 1.85], "La18": [5.06, 8.24, 4.88], "La19": [2.74, 5.06, 3.24], "La20": [1.53, 2.1, 5.25], "La21": [10.28, 0.56, 11.14], "La22": [1.36, 2.12, 11.33], "La23": [0.82, 9.83, 11.17], "La24": [10.09, 4.97, 3.71], "La25": [1.81, 8.53, 3.94], "La26": [10.39, 3.1, 8.25], "La27": [7.29, 0.26, 8.06], "La28": [10.23, 10.38, 8.37], "La29": [7.69, 10.49, 11.68], "La30": [0.91, -0.04, 8.38], "La31": [6.61, 9.13, 8.41], "La32": [4.17, 1.62, 1.96], "La33": [3.94, 2.12, 8.11], "La34": [3.46, 7.8, 0.71], "La35": [6.62, 4.45, 1.97], "La36": [7.77, 6.21, 6.21], "La37": [7.89, 10.69, 4.97], "La38": [4.38, 11.75, 5.57], "La39": [9.56, 4.2, 12.11], "La40": [11.58, 7.22, 1.03], "La41": [1.01, 6.06, 10.17], "O42": [9.82, 9.05, 0.65], "O43": [1.26, 7.61, 11.94], "O44": [11.86, 8.51, 9.18], "O45": [8.92, 2.59, 10.29], "O46": [5.72, 7.41, 7.06], "O47": [6.34, 10.86, 6.94], "O48": [0.58, 9.56, 2.28], "O49": [10.22, 6.06, 5.81], "O50": [6.15, 2.35, 3.12], "O51": [3.91, 8.79, 2.81], "O52": [0.32, 0.38, 3.64], "O53": [2.62, 3.73, 6.58], "O54": [11.26, 2.4, 12.38], "O55": [11.62, 11.53, 9.78], "O56": [3.37, 6.47, 4.98], "O57": [8.02, 0.51, 4.67], "O58": [4.53, 4.22, 9.1], "O59": [2.13, 6.62, 8.14], "O60": [2.72, 0.95, 9.76], "O61": [5.93, 1.59, 9.54], "O62": [8.09, 8.43, 10.17], "O63": [5.25, 2.86, 0.33], "O64": [6.81, 4.64, 11.18], "O65": [5.87, 10.48, 10.16], "O66": [5.72, 10.38, 4.26], "O67": [11.59, 5.16, 8.44], "O68": [8.32, 2.35, 7.31], "O69": [7.88, 10.73, 2.4], "O70": [11.08, 4.86, 1.6], "O71": [0.34, 4.13, 4.52], "O72": [11.8, 1.82, 9.55], "O73": [8.12, 6.11, 1.14], "O74": [1.67, 6.81, 2.33], "O75": [3.26, 9.58, 5.79], "O76": [7.74, 4.77, 4.2], "O77": [6.17, 4.46, 6.73], "O78": [0.59, 7.74, 5.82], "O79": [8.89, 12.37, 12.69], "O80": [10.71, 6.13, 11.22], "O81": [5.46, 1.21, 6.56], "O82": [3.86, 12.18, 3.16], "O83": [8.54, 5.4, 8.36], "O84": [1.99, 4.29, 11.29], "O85": [2.57, 0.61, 6.73], "O86": [9.27, 11.73, 6.82], "O87": [14.35, 10.63, 9.37], "O88": [2.57, 0.74, 0.43], "O89": [5.75, -0.14, 0.42], "O90": [3.02, 10.16, 12.54], "O91": [4.43, 5.47, 1.65], "O92": [7.6, 8.12, 4.58], "O93": [12.02, 11.83, 0.25], "O94": [8.65, 11.66, 9.81], "O95": [4.6, 6.82, 11.29], "O96": [10.21, 10.54, 4.2], "O97": [9.96, 2.22, 3.42], "O98": [6.44, 8.77, 0.72], "O99": [10.35, 7.37, 3.17], "O100": [0.09, 10.6, 7.09], "O101": [2.34, 2.74, 2.95], "O102": [8.15, 2.97, 0.99], "O103": [11.69, 1.76, 6.62], "O104": [8.92, 8.48, 7.31], "Cd105": [1.84, 11.6, 1.88]}}, "gap_in_hse06_ev": 4.67, "gap_in_r2scan_ev": 3.67, "levels": [{"charges": "0/−1", "above_valence_edge_in_hse06_ev": 1.38, "below_conduction_edge_in_hse06_ev": 3.29, "above_valence_edge_in_r2scan_ev": 0.72, "notes_on_hse06": ["Here the spin changes on the atoms beside the Cd, and hardly on the Cd itself."]}], "vertical_levels": [{"from_charge": "0", "to_charge": "−1", "above_valence_edge_in_hse06_ev": 3.13, "below_conduction_edge_in_hse06_ev": 1.53}, {"from_charge": "−1", "to_charge": "0", "above_valence_edge_in_hse06_ev": -0.05, "below_conduction_edge_in_hse06_ev": 4.72, "notes_on_hse06": ["Here it lies within the valence band."]}], "states_in_hse06": [{"charge": "0", "unpaired_electrons": 1, "carriers": "on or beside the defect", "lowest_of_the_charges_tried_at_fermi_levels": "below 1.38 eV", "formation_energy_in_r2scan_ev": 6.62, "bonds_of_the_added_Cd": "O at 2.26, O at 2.31, O at 2.34, O at 2.38, O at 2.39 Å", "atoms_with_most_spin": [{"atom": "O52", "spin": 0.68, "from_the_added_atom_angstrom": 2.8, "bonds": "La at 2.50, La at 2.58, La at 2.64 Å"}, {"atom": "O97", "spin": 0.32, "from_the_added_atom_angstrom": 4.0, "bonds": "La at 2.39, La at 2.44, La at 2.62, La at 2.62 Å"}], "unpaired_electrons_tried_in_either_method": [1], "starts": {"HSE06": 4, "r²SCAN": 12}, "largest_force_ev_per_angstrom": 0.015, "relaxed_positions_of_atoms_that_moved_over_0.15_angstrom": {"La1": [8.05, 0.87, 2.41], "La3": [0.14, 2.27, 2.14], "La4": [4.12, 11.52, 10.71], "La7": [10.51, 0.07, 5.34], "La9": [8.33, 8.35, 2.29], "La17": [10.77, 11.05, 1.85], "La20": [1.45, 2.22, 5.38], "La22": [1.33, 2.23, 11.23], "La24": [10.16, 5.12, 3.67], "La25": [1.84, 8.72, 3.86], "La31": [6.72, 9.06, 8.32], "La32": [4.02, 1.69, 2.09], "O42": [9.93, 9.17, 0.74], "O48": [0.8, 9.85, 2.26], "O52": [0.41, 0.4, 3.78], "O53": [2.55, 3.78, 6.73], "O56": [3.54, 6.43, 5.03], "O57": [8.17, 0.61, 4.7], "O65": [5.96, 10.48, 9.99], "O68": [8.25, 2.25, 7.42], "O69": [7.75, 10.96, 2.41], "O71": [0.19, 4.11, 4.66], "O73": [8.08, 6.19, 1.28], "O76": [7.87, 4.59, 4.25], "O79": [8.77, 12.43, 12.52], "O82": [3.75, 12.14, 3.04], "O86": [9.16, 11.55, 6.78], "O88": [2.0, 1.35, 0.88], "O89": [5.69, -0.24, 0.23], "O90": [3.1, 10.24, 12.44], "O93": [12.09, 11.89, 0.1], "O96": [10.14, 10.43, 4.11], "O97": [10.39, 0.98, 2.88], "O98": [6.57, 8.9, 0.68], "O100": [0.02, 10.69, 6.99], "O101": [2.43, 2.88, 3.26], "Cd105": [1.98, 11.67, 1.62]}}, {"charge": "−1", "unpaired_electrons": 0, "lowest_of_the_charges_tried_at_fermi_levels": "above 1.38 eV", "formation_energy_in_r2scan_ev": 7.34, "correction_included_in_hse06_ev": 0.12, "bonds_of_the_added_Cd": "O at 2.19, O at 2.26, O at 2.33, O at 2.36 Å", "unpaired_electrons_tried_in_either_method": [0], "starts": {"HSE06": 1, "r²SCAN": 9}, "largest_force_ev_per_angstrom": 0.024, "relaxed_positions_of_atoms_that_moved_over_0.15_angstrom": {"La1": [7.96, 0.87, 2.39], "La3": [0.0, 2.17, 2.25], "La4": [4.11, 11.49, 10.75], "La7": [10.59, 0.14, 5.2], "La9": [8.31, 8.34, 2.29], "La15": [5.3, 10.61, 1.95], "La17": [10.66, 11.04, 1.83], "La19": [2.81, 5.23, 3.25], "La20": [1.52, 2.19, 5.39], "La23": [0.9, 10.01, 11.3], "La24": [10.17, 5.13, 3.69], "La25": [1.84, 8.73, 3.88], "La31": [6.75, 9.09, 8.32], "La32": [4.0, 1.72, 2.1], "O44": [11.8, 8.45, 9.03], "O48": [0.77, 9.95, 2.37], "O52": [0.63, 0.54, 3.95], "O53": [2.58, 3.82, 6.8], "O56": [3.56, 6.44, 5.04], "O65": [5.93, 10.42, 10.03], "O69": [7.8, 10.91, 2.4], "O71": [0.16, 4.08, 4.68], "O73": [8.08, 6.2, 1.26], "O76": [7.87, 4.63, 4.24], "O79": [8.7, 12.43, 12.47], "O88": [1.92, 1.34, 1.01], "O89": [5.68, -0.25, 0.25], "O90": [3.14, 10.17, 12.43], "O94": [8.68, 11.56, 9.69], "O97": [10.19, 0.96, 2.8], "O98": [6.55, 8.88, 0.68], "O101": [2.54, 2.96, 3.33], "Cd105": [1.83, 11.85, 2.11]}}]}